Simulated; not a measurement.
{"formula": "LiFeAsO4", "space_group": "Pnma", "property": "effective masses", "method": {"name": "r²SCAN+U without spin–orbit coupling or phonons, as the bare bands' conductivity masses, averaged over each edge's carriers at 300 K", "program": "The DFT code and BoltzTraP2 26.3.1"}, "notes": ["A carrier's mass is the harmonic mean over directions.", "The distance to the next band is the least at one k-point, among the states within 0.1 eV of the edge.", "The moments are held in their order, which a real crystal may have lost at 300 K. Another order, even of nearly the same energy, can halve or double a heavy mass.", "Values are capped at 50 mₑ. A heavier mass is only rough, and the interpolation's noise can make it far too light.", "These masses can depend strongly on the U, and with the same U two codes differed by a quarter in one of our tests. Real carriers in such a crystal may hop as small polarons, which are left out.", "Coordinates of k are in the reciprocal axes of the conventional cell.", "The remaining notes are on the crystal's structure and ground state.", "In our tests on oxides, the gap in r²SCAN with a U missed measured ones by 0.5 eV on average, and was about as often too wide as too narrow.", "r²SCAN+U can choose the wrong magnetic order, or give one to a crystal that really has none."], "caution": "Some of these results are doubtful; see the notes after them.", "values": {"electron_mass_mₑ": 0.48, "electron_masses_by_direction_mₑ": {"along c": 0.45, "along a": 0.48, "along b": 0.52}, "electron_density_of_states_mass_mₑ": 0.48, "effective_density_of_conduction_states_at_300_K_per_cm3": 8.2e+18, "conduction_bottom_at": "Γ", "distance_to_the_next_conduction_band_of_its_spin_eV": 1.13, "hole_mass_mₑ": 22, "hole_masses_by_direction_mₑ": {"along a": 9.4, "along c": "over 50", "along b": "over 50"}, "hole_density_of_states_mass_mₑ": 15, "effective_density_of_valence_states_at_300_K_per_cm3": 1.5e+21, "valence_top_at": "zone-boundary point k = (0, 0.5, 0.5)", "distance_to_the_next_valence_band_of_its_spin_eV": 0.0}, "structure": {"cell": {"a": 10.591, "b": 6.082, "c": 4.872}, "sites": [["Li", "4a", 0, 0, 0], ["Fe", "4c", 0.2223, 0.25, 0.4836], ["As", "4c", 0.4069, 0.25, 0.9327], ["O", "4c", 0.0521, 0.25, 0.7124], ["O", "4c", 0.407, 0.25, 0.2767], ["O", "8d", 0.1692, 0.5335, 0.2823]], "relaxed_in": "r²SCAN+U (U = 2.5 eV on Fe)", "starting_structure": "a calculated one from the Materials Project"}, "ground_state": {"method": "r²SCAN+U", "program": "dft", "energy_above_hull_meV_per_atom": 7, "magnetic_order": "antiferromagnetic"}, "notes_on_the_results": {"notes": ["Holes, whose edge lies at the zone-boundary point k = (0, 0.5, 0.5): 9.38 mₑ along a, 53 along c and 73 along b, with a harmonic mean of 21.6. Their density-of-states mass, with all bands and valleys, is 15.3 mₑ. At the edge's own wavevector, the next band of its spin lies 0.09 eV lower. Among the states within 0.1 eV of the edge, that vertical distance falls to zero.", "A check of the slopes at some points suggests that the interpolation makes the holes about 8% too heavy."], "on_the_method": {"known_error": "We have no test on magnets or on bands as narrow as its holes', whose masses depend strongly on the functional and the U, and whose real carriers often hop as small polarons."}}, "run_times": {"this_property": ["r²SCAN+U single point with band energies, 6 runs (28 atoms, 120 k-points, spin-polarised): from 38 s (bands at 25 k-points) to 4.1 min (bands at 171 k-points) on 16 vCPUs (AMD EPYC), summing to 11 min.", "BoltzTraP2, band interpolation and Boltzmann transport (28 atoms, 6 bands, 284 irreducible k-points): 10 s on 4 vCPUs (Intel Xeon).", "Together these used 2.9 vCPU-hours."]}}